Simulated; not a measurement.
{"material": "TiAl(101) on RuSi(110) (caesium chloride structure)", "family": "metal films on ceramics with which they would react", "design": {"metal": "TiAl(101)", "substrate": "RuSi(110)"}, "interface": "TiAl(101) on RuSi(110) (caesium chloride structure)", "metal_structure": "L1₀", "model": "A clean film on a clean face, at 0 K. It is strained to a common cell with at least six of its atoms to a layer, and never to a smaller one or a multiple of that, even where the two lattices match, so it usually meets the face at many different sites. The work of adhesion is the work to part them, or twice the metal's surface energy if that is less. The contact angle follows from it by the Young–Dupré equation.", "method": "r²SCAN+rVV10 with PAW at 450 eV, in the DFT code. The learned potential PET-MAD searched for the face's reconstruction and the film's placing, and DFT relaxed the lowest that it found, with the ceramic's lower half held and the film's outer layers rigid. There is no dipole correction. Each material's crystal and surface energy, and an insulator's band edges, were calculated once beforehand, and aren't among this design's timed runs.", "check_against_measurements": {"summary": "This method failed its check. On 45 pairs that would react, changes in the work of adhesion were 1.3 J/m² from those of liquid drops, mostly read at second hand, where 0.45 was allowed and predicting none gives 0.94. Under half of the large changes had the right sign. The drops' works were divided by 0.78, for temperature. A real drop lies on the products of its reaction, while this film lies on the unreacted crystal. The angle was not scored, and the height and any barrier are unchecked.", "properties": {}}, "warnings": ["The film is perfectly ordered, and none of its elements is let gather at a face. Its contact angle is only formal."], "work_of_adhesion_J_per_m2": 3.64, "work_to_part_J_per_m2": 3.64, "work_to_part_before_sides_relax_J_per_m2": 3.94, "work_to_part_by_PET_MAD_J_per_m2": 3.28, "given_back_as_sides_relax_J_per_m2": {"film": 0.11, "ceramic": 0.19}, "contact_angle_degrees": 39, "metal_surface_energy_J_per_m2": 2.05, "ceramic_surface_energy_mean_of_both_faces_J_per_m2": 2.08, "first_layer_above_highest_ceramic_atom_angstrom": 2.24, "first_layer_to_nearest_ceramic_atom": {"Al–Si": {"least_angstrom": 2.52, "mean_angstrom": 2.75, "film_atoms": 5, "film_atoms_near_the_least": 4, "near_means_within_angstrom": 0.35}, "Al–Ru": {"least_angstrom": 2.49, "mean_angstrom": 2.68, "film_atoms": 5, "film_atoms_near_the_least": 5, "near_means_within_angstrom": 0.35}, "Ti–Si": {"least_angstrom": 2.41, "mean_angstrom": 2.68, "film_atoms": 5, "film_atoms_near_the_least": 3, "near_means_within_angstrom": 0.35}, "Ti–Ru": {"least_angstrom": 2.5, "mean_angstrom": 2.72, "film_atoms": 5, "film_atoms_near_the_least": 4, "near_means_within_angstrom": 0.35}}, "in_the_top_angstrom_of_a_cell_of_the_bare_face": "1 Si and 1 Ru", "area_angstrom2": 71.8, "film_principal_strains": [0.0211, 0.0154], "angle_as_laid_between_film_shortest_in_plane_bond_and_face_shortest_repeat_degrees": 35.3, "k_mesh": [5, 2, 1], "crystals": ["RuSi is indexed in Pm-3m, with a = 2.908 Å, as DFT relaxed it. It started from the Materials Project's entry mp-381, which PET-MAD relaxed first.", "TiAl is indexed in P4/mmm, with a = 2.806 Å, c = 4.057 Å, as DFT relaxed it. It started from the Materials Project's entry mp-1953, which PET-MAD relaxed first."], "structure_relaxed_by_PET_MAD": {"cell_angstrom": [[-4.113, 2.908, 0.0], [-8.225, -11.632, 0.0], [0.0, 0.0, 26.4]], "elements": ["Si", "Si", "Si", "Si", "Si", "Si", "Ru", "Ru", "Ru", "Ru", "Ru", "Ru", "Si", "Si", "Si", "Si", "Si", "Si", "Ru", "Ru", "Ru", "Ru", "Ru", "Ru", "Si", "Si", "Si", "Si", "Si", "Si", "Ru", "Ru", "Ru", "Ru", "Ru", "Ru", "Si", "Si", "Si", "Si", "Si", "Si", "Ru", "Ru", "Ru", "Ru", "Ru", "Ru", "Ti", "Ti", "Ti", "Ti", "Ti", "Al", "Al", "Al", "Al", "Al", "Ti", "Ti", "Ti", "Ti", "Ti", "Al", "Al", "Al", "Al", "Al", "Ti", "Ti", "Ti", "Ti", "Ti", "Al", "Al", "Al", "Al", "Al", "Ti", "Ti", "Ti", "Ti", "Ti", "Al", "Al", "Al", "Al", "Al"], "positions_angstrom": [[-10.279, -7.267, 5.5], [-6.166, -4.359, 5.5], [-6.166, -7.267, 5.5], [-6.166, -1.45, 5.5], [-10.279, -10.175, 5.5], [-2.054, -1.45, 5.5], [-8.225, -8.726, 5.63], [-8.225, -2.909, 5.63], [-8.225, -5.818, 5.63], [-4.112, -2.909, 5.63], [-4.112, 2.907, 5.63], [-4.112, -0.001, 5.63], [-8.225, -7.27, 7.602], [-4.113, -4.362, 7.602], [-8.225, -4.362, 7.602], [-4.113, -1.454, 7.602], [-8.225, -10.178, 7.602], [-4.113, 1.454, 7.602], [-10.282, -8.724, 7.602], [-6.169, -5.816, 7.602], [-6.169, -8.724, 7.602], [-6.169, -2.908, 7.602], [-2.056, -0.0, 7.602], [-2.056, -2.908, 7.602], [-10.286, -7.273, 9.68], [-6.153, -4.364, 9.687], [-6.191, -7.271, 9.692], [-6.162, -1.452, 9.683], [-2.054, 1.439, 9.633], [-2.059, -1.436, 9.63], [-8.258, -8.714, 9.657], [-4.096, -5.819, 9.676], [-8.245, -5.803, 9.666], [-4.084, -2.912, 9.658], [0.003, 0.017, 9.631], [-4.113, -0.013, 9.627], [-8.308, -7.217, 11.741], [-4.029, -4.4, 11.73], [-8.242, -4.361, 11.686], [-4.139, -1.42, 11.752], [-8.208, -10.219, 11.731], [-4.106, 1.453, 11.492], [-10.308, -8.806, 11.716], [-6.188, -5.814, 11.7], [-10.364, -5.861, 11.715], [-6.092, -2.881, 11.72], [-2.059, 0.002, 11.703], [-6.133, 0.079, 11.705], [-4.157, 1.47, 13.927], [-5.84, -0.942, 13.982], [-7.523, -3.151, 13.969], [-8.95, -5.54, 13.964], [-10.644, -7.762, 13.984], [-1.3, 1.22, 13.964], [-2.864, -1.184, 13.97], [-4.64, -3.443, 14.026], [-6.183, -5.793, 14.219], [-7.716, -8.169, 14.017], [-1.34, -0.5, 16.282], [-3.014, -2.807, 16.273], [-4.624, -5.138, 16.33], [-6.256, -7.501, 16.313], [-7.934, -9.812, 16.272], [-2.583, 2.121, 16.259], [-4.228, -0.199, 16.253], [-5.895, -2.53, 16.299], [-7.515, -4.851, 16.31], [-9.136, -7.188, 16.291], [-2.669, 0.441, 18.592], [-4.314, -1.885, 18.592], [-5.96, -4.212, 18.592], [-7.605, -6.538, 18.592], [-9.25, -8.864, 18.592], [-3.903, 3.059, 18.592], [-5.548, 0.732, 18.592], [-7.193, -1.594, 18.592], [-8.838, -3.921, 18.592], [-10.483, -6.247, 18.592], [-4.0, 1.382, 20.9], [-5.645, -0.944, 20.9], [-7.29, -3.27, 20.9], [-8.936, -5.597, 20.9], [-10.581, -7.923, 20.9], [-1.121, 1.092, 20.9], [-2.766, -1.235, 20.9], [-4.412, -3.561, 20.9], [-6.057, -5.888, 20.9], [-7.702, -8.214, 20.9]]}, "structure_relaxed_by_DFT": {"cell_angstrom": [[-4.113, 2.908, 0.0], [-8.225, -11.632, 0.0], [0.0, 0.0, 26.4]], "elements": ["Si", "Si", "Si", "Si", "Si", "Si", "Ru", "Ru", "Ru", "Ru", "Ru", "Ru", "Si", "Si", "Si", "Si", "Si", "Si", "Ru", "Ru", "Ru", "Ru", "Ru", "Ru", "Si", "Si", "Si", "Si", "Si", "Si", "Ru", "Ru", "Ru", "Ru", "Ru", "Ru", "Si", "Si", "Si", "Si", "Si", "Si", "Ru", "Ru", "Ru", "Ru", "Ru", "Ru", "Ti", "Ti", "Ti", "Ti", "Ti", "Al", "Al", "Al", "Al", "Al", "Ti", "Ti", "Ti", "Ti", "Ti", "Al", "Al", "Al", "Al", "Al", "Ti", "Ti", "Ti", "Ti", "Ti", "Al", "Al", "Al", "Al", "Al", "Ti", "Ti", "Ti", "Ti", "Ti", "Al", "Al", "Al", "Al", "Al"], "positions_angstrom": [[-10.279, -7.267, 5.5], [-6.166, -4.359, 5.5], [-6.166, -7.267, 5.5], [-6.166, -1.45, 5.5], [-10.279, -10.175, 5.5], [-2.054, -1.45, 5.5], [-8.225, -8.726, 5.63], [-8.225, -2.909, 5.63], [-8.225, -5.818, 5.63], [-4.112, -2.909, 5.63], [-4.112, 2.907, 5.63], [-4.112, -0.001, 5.63], [-8.225, -7.27, 7.602], [-4.113, -4.362, 7.602], [-8.225, -4.362, 7.602], [-4.113, -1.454, 7.602], [-8.225, -10.178, 7.602], [-4.113, 1.454, 7.602], [-10.282, -8.724, 7.602], [-6.169, -5.816, 7.602], [-6.169, -8.724, 7.602], [-6.169, -2.908, 7.602], [-2.056, 0.0, 7.602], [-2.056, -2.908, 7.602], [-10.282, -7.274, 9.656], [-6.148, -4.356, 9.673], [-6.19, -7.277, 9.67], [-6.163, -1.457, 9.657], [-2.048, 1.437, 9.619], [-2.062, -1.438, 9.618], [-8.255, -8.719, 9.652], [-4.09, -5.826, 9.666], [-8.246, -5.809, 9.661], [-4.089, -2.915, 9.651], [0.004, 0.014, 9.63], [-4.105, -0.013, 9.62], [-8.295, -7.22, 11.728], [-4.041, -4.4, 11.724], [-8.223, -4.359, 11.675], [-4.136, -1.436, 11.731], [-8.206, -10.196, 11.714], [-4.11, 1.445, 11.491], [-10.306, -8.806, 11.704], [-6.17, -5.818, 11.667], [-10.343, -5.864, 11.691], [-6.109, -2.874, 11.702], [-2.052, 0.003, 11.699], [-6.14, 0.077, 11.675], [-4.17, 1.493, 13.898], [-5.854, -0.927, 13.944], [-7.565, -3.121, 13.923], [-8.955, -5.536, 13.929], [-10.628, -7.759, 13.952], [-1.313, 1.223, 13.939], [-2.862, -1.186, 13.949], [-4.648, -3.428, 13.998], [-6.193, -5.787, 14.161], [-7.706, -8.171, 13.985], [-1.352, -0.493, 16.25], [-3.008, -2.802, 16.244], [-4.627, -5.132, 16.292], [-6.262, -7.495, 16.261], [-7.946, -9.808, 16.23], [-2.59, 2.126, 16.219], [-4.234, -0.195, 16.197], [-5.898, -2.524, 16.254], [-7.52, -4.846, 16.257], [-9.137, -7.19, 16.254], [-2.671, 0.439, 18.531], [-4.316, -1.888, 18.531], [-5.961, -4.214, 18.531], [-7.606, -6.541, 18.531], [-9.251, -8.867, 18.531], [-3.904, 3.056, 18.531], [-5.55, 0.73, 18.531], [-7.195, -1.597, 18.531], [-8.84, -3.924, 18.531], [-10.485, -6.25, 18.531], [-4.002, 1.38, 20.839], [-5.647, -0.947, 20.839], [-7.292, -3.273, 20.839], [-8.937, -5.6, 20.839], [-10.582, -7.926, 20.839], [-1.123, 1.089, 20.839], [-2.768, -1.237, 20.839], [-4.413, -3.564, 20.839], [-6.058, -5.89, 20.839], [-7.703, -8.217, 20.839]]}, "notes_on_the_results": {"warnings": ["By PET-MAD's energies of known phases, these two would react, by 0.28 eV an atom. This is their contact before any new phase has grown."]}, "run_times": ["search of a film's placings with PET-MAD (88 atoms): 77 s on 16 vCPUs (AMD EPYC).", "r²SCAN+rVV10 relaxation of a slab, 5 runs (40 to 88 atoms): 47 to 188 s each on 16 vCPUs (AMD EPYC)."]}